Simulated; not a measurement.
{"formula": "Pd2Ge", "space_group": "P4/nmm", "property": "orbital make-up of the electronic states", "method": {"name": "r²SCAN, with Löwdin's projections of the states", "program": "our DFT code", "known_error": "In our tests on 61 crystals, our DFT code and VASP agreed within 0.05 eV on a centre and 1 point on a share nine times in ten, but another choice of orbitals often changes a share by 10 to 60% of itself, and typically moves a centre by 0.1 eV, or by 0.3 for an early metal's d and 0.7 for a metal's p."}, "notes": ["Our DFT code projects the states on free atoms' orbitals, made orthogonal by Löwdin's method, and our own script averages over energy, so counts and shares are approximate.", "A shell's centre is the mean energy of the middle 80% of its filled states, over all its element's atoms, and its marks are the means around their 10% and 90% points. Its count includes its share of the bonds, so a formally empty shell has one too.", "Energies are from the Fermi level, and states are counted down to −12 eV, or −17 for Ge 4s and Ge 4p. A shell may have gaps between its marks, so its centre is a mean and needn't be a level. Weight in a distant band can pull a mark far out, and the centre too.", "Densities of states are of both spins, and are converged to about 5%, except beside narrow peaks and in dips. Those at the Fermi level are averaged over about 0.1 eV, so beside a steep edge they take in its tail.", "The rest of the states lies in shells that aren't named, such as most elements' outer s, or in no orbital, as between the atoms. Most metals' empty p shells aren't projected on, so their neighbours' counts and shares take in part of that weight."], "structure": {"origin_choice": 2, "cell": {"a": 3.806, "c": 6.412}, "sites": [["Pd", "2a", 0.75, 0.25, 0], ["Pd", "2c", 0.25, 0.25, 0.3661], ["Ge", "2c", 0.25, 0.25, 0.7414]], "relaxed_in": "r²SCAN", "starting_structure": "a calculated one from the Alexandria database"}, "values": {"filled_shells": {"Pd 4d": {"electrons_per_atom": 9.3, "centre_eV": -3.64, "lower_mark_eV": -5.8, "upper_mark_eV": -2.0}, "Ge 4s": {"electrons_per_atom": 1.5, "centre_eV": -9.5, "lower_mark_eV": -10.9, "upper_mark_eV": -2.4}, "Ge 4p": {"electrons_per_atom": 2.7, "centre_eV": -4.45, "lower_mark_eV": -6.4, "upper_mark_eV": -1.2}}, "states_at_the_fermi_level_per_eV_per_atom": 0.18, "mean_states_per_eV_per_atom_in_ranges_from_the_fermi_level": {"−1.5 to 0 eV": 0.29, "−0.3 to 0 eV": 0.096, "0 to 0.3 eV": 0.26, "0 to 1.5 eV": 0.42}, "shares_at_the_fermi_level_percent": {"Pd 4d": 44, "Ge 4p": 37, "Ge 4s": 9, "the rest": 9}, "states_at_the_fermi_level_per_eV_per_atom_of_its_element": {"Pd 4d": 0.12, "Ge 4s": 0.049, "Ge 4p": 0.2}}, "ground_state": {"method": "r²SCAN", "program": "our DFT code", "energy_above_hull_meV_per_atom": 47, "magnetic_order": "none"}, "notes_on_the_results": {"notes": ["Within 1.5 eV of the Fermi level the density of states, per eV and atom and averaged over about 0.1 eV, is highest (0.58) at −1.45 eV. Within 1.5 eV of the Fermi level it is lowest (0.072) at −0.25 eV.", "The remaining notes are on the crystal's structure and ground state.", "The crystal lies 47 meV per atom above another structure of this formula, one from the Materials Project in space group P-62m."]}, "run_times": {"this_property": ["Our DFT code, r²SCAN single point with density of states (6 atoms, 486 k-points, 2,890-point k-mesh for the density of states): 28 s on 4 vCPUs (AMD EPYC)."]}}